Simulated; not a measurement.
{"formula": "TiH2", "space_group": "Fm-3m", "property": "relaxed structure and ground state", "method": {"name": "PBE+D3", "program": "dft", "in_general": "The crystal is relaxed with density functional theory in a plane-wave PAW code, using PBE+D3, with spin. That is PBE, a GGA functional, with the D3(BJ) correction for dispersion forces. DFT starts from a learned potential's guess (PET-MAD or PET-OMat) where that lies near the starting structure, and from the starting structure too where the guess goes far. A few collinear magnetic orders are tried wherever a moment survives, and the relaxation keeps the starting symmetry unless such an order lowers it. All this is at 0 K, for perfectly ordered crystals, without zero-point energy, spin–orbit coupling or a Hubbard U."}, "structure": {"cell": {"a": 4.356}, "sites": [["Ti", "4a", 0, 0, 0], ["H", "8c", 0.25, 0.25, 0.25]], "relaxed_in": "PBE+D3", "starting_structure": "a calculated one from the Materials Project", "before_relaxation": {"space_group": "Fm-3m", "cell": {"a": 4.409}, "sites": [["Ti", "4a", 0, 0, 0], ["H", "8c", 0.25, 0.25, 0.25]]}}, "values": {"volume_Å3_per_atom": 6.89, "density_g_per_cm3": 4.01, "formation_energy_eV_per_atom": -0.564, "band_gap_eV": 0.0, "magnetic_order": "none"}, "measured": ["Measured at an unlisted temperature, in space group I4/mmm: a = 3.193 Å and c = 4.267 Å (Yakel, Acta Crystallographica 11, 46, 1958; COD 2310984). That crystal had deuterium in place of hydrogen. The relaxed volume is 5.0% smaller. The relaxed crystal is more symmetric than the measured one: its cell's shape differs by strains of up to 3.8%."], "notes_on_the_results": {"notes": ["Relaxed TiH₂: space group Fm-3m, 3 atoms in the primitive cell, 6.89 Å³ per atom, 4.01 g/cm³", "Neighbours: Ti has 8 H at 1.89 Å and 12 Ti at 3.08 Å [TiH₈ cube]. H has 4 Ti at 1.89 Å.", "Formation energy: −0.564 eV per atom, from ω-Ti (space group P6/mmm; PBE+D3 puts this form 15 meV per atom lower than hcp Ti) and H₂ molecules.", "Magnetism: no moments. No lower state came from starting with parallel or opposed spins.", "Band gap (PBE+D3): none, so it is a metal. The density of states at the Fermi level, averaged over about 0.1 eV, is 0.66 per eV per atom."]}, "run_times": {"this_calculation": ["The learned potential PET-MAD, first guess at the structure, which DFT may not use (3 atoms): 11 s on 4 vCPUs (AMD EPYC).", "PBE+D3 single point, 7 runs: from 2 s (3 atoms, 432 k-points, spin-polarised) to 3 s (6 atoms, 864 k-points, spin-polarised, light settings) on 4 vCPUs (AMD EPYC), summing to 16 s.", "PBE+D3 relaxation, 2 runs (3 atoms): 3 s (12×12×12 k-mesh, 6 steps) and 4 s (22×22×22 k-mesh, 4 steps) on 4 vCPUs (AMD EPYC).", "PBE+D3 single point with band energies (3 atoms, 13×13×13 k-mesh, bands at 298 k-points): 2 s on 4 vCPUs (AMD EPYC).", "s-dftd3, D3 dispersion energies at several volumes (3 atoms): 1 s on 4 vCPUs (AMD EPYC).", "Together these used 2.5 vCPU-minutes."]}}